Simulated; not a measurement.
{"formula": "HfCo6P4", "space_group": "P-6m2", "property": "magnetic ground state among collinear orders", "method": {"name": "r²SCAN", "program": "dft", "known_error": "On metals of V to Ni other than oxides and halides in our tests, it told rightly whether a magnet has a net moment or is an antiferromagnet in 82 of 96, made strong magnets' net moments 14% too large on average, and gave moments to 13 of 22 that have no magnetic order. Its competing phases and elements may have used any of our builds. Put on one zero, their energies agreed within 0.13 meV per atom in nine of ten, but about one magnetic run in fifty ended in another state."}, "notes": ["The moments are spins alone, and a site's is that within a sphere whose radius is about 0.4 of its atom's shortest bond.", "A label such as Co1 counts that element's sites, in the structure's order.", "The values with spin–orbit coupling rest on a further run, with no atom moved and the spins started along c. All the others leave it out.", "The polarisation is averaged over about 0.1 eV.", "Moments that are too large can reverse the polarisation's sign, as they do in iron.", "r²SCAN puts the magnetic metals Cr, Fe and Co too low in energy beside many of their compounds, so one that has been made can seem unstable, most of all where that element is among its competing phases.", "In our tests r²SCAN made most magnetic metals' net moments too large, a few by over half. A weak moment can be several times too large, and even a large one may not be real."], "caution": "Some of these results are doubtful; see the notes after them.", "structure": {"cell": {"a": 6.46, "c": 3.451}, "sites": [["Hf", "1a", 0, 0, 0], ["Co", "3j", 0.5337, 0.4663, 0], ["Co", "3k", 0.1993, 0.8007, 0.5], ["P", "1c", "1/3", "2/3", 0], ["P", "3k", 0.812, 0.188, 0.5]], "relaxed_in": "r²SCAN", "starting_structure": "a calculated one, made by putting other elements into a structure from the Materials Project or the Crystallography Open Database and relaxing it with the learned potential PET-OMat"}, "values": {"magnetic_order": "ferromagnetic", "kind_of_order_is_decided_in_this_method": true, "net_moment_μB_per_formula_unit": 3.9, "magnetisation_T": 0.36, "site_moments_μB": {"Hf": 0.09, "Co1": 0.61, "Co2": 0.77}, "spin_polarisation_at_fermi_level_percent": 41, "with_spin_orbit": {"sizes_of_spin_moments_μB": {"Co": {"from": 0.62, "to": 0.78}}, "net_spin_moment_μB_per_formula_unit": 3.91}, "without_it_on_the_same_k_points": {"sizes_of_spin_moments_μB": {"Co": {"from": 0.62, "to": 0.78}}, "net_spin_moment_μB_per_formula_unit": 3.92}, "list_of_orders": [{"order": "parallel spins", "energy_meV_per_magnetic_atom": 0}, {"order": "spins opposed in 2/3 of the Co1–Co1 pairs at 2.58 Å, none of the Co2–Co2 pairs at 2.60 Å and none of the Co1–Co2 pairs at 2.62 Å", "energy_meV_per_magnetic_atom": 9.0}, {"order": "spins opposed in none of the Co1–Co1 pairs at 2.58 Å, none of the Co2–Co2 pairs at 2.60 Å and half of the Co1–Co2 pairs at 2.62 Å (0.3 to 0.7 μB on Co)", "energy_meV_per_magnetic_atom": 9.4}]}, "ground_state": {"method": "r²SCAN", "program": "dft", "energy_above_hull_meV_per_atom": 41}, "notes_on_the_results": {"notes": ["By their coarse meshes of k-points, the list's energies can be several meV off.", "This is the lowest state found from ten collinear starts. The list's distances and energies, per Co, are from rougher runs with fewer k-points, on the structure relaxed from parallel spins. With the two compared states relaxed and with the full k-points, the best other state (spins opposed in none of the Co1–Co1 pairs at 2.58 Å, none of Co2–Co2 at 2.60 Å and half of Co1–Co2 at 2.62 Å) lies 6.8 meV per Co higher. The list leaves out further states, from +22 up.", "It isn't a half-metal: the minority spin has a gap of 0.09 eV, but the Fermi level lies 0.06 eV above it."]}}